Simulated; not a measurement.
{"material": "amorphous SiO₂/largely crystalline HfO₂ with an oxide layer of 75% Gd and 25% Zr", "family": "dipole layers between amorphous silica and largely crystalline hafnia", "design": {"dopant": "Zr", "codopant": "Gd", "share": 75}, "added_cations_1e14_per_cm2": {"Gd": 5.44, "Zr": 1.81}, "method": "Learned potentials made this structure. NEP89 quenched the two films, and PET-MAD relaxed them, and then, with every mass set to 25 u, melted the middle of the stack at 5000 K, held it at 3200 K for 4.5 ps, cooled it to 1400 K in 9 ps and then to 100 K, and relaxed it. r²SCAN in VASP at 420 eV (PAW, Γ point, dipole correction) then relaxed it for up to 12 steps, towards 0.12 eV/Å. Atoms tagged 0 stayed where the potentials put them, and those tagged 2 moved as one body. A threshold shift is the vacuum step of a blank, which is the same stack with a layer of HfO₂, less this stack's. The learned potential is poor for open 4f shells, so it melted Y in place of Gd, and only the DFT relaxation tells the two apart. There Gd is trivalent, with its 4f electrons held in the core, so their levels are left out of the gap. Our DFT code has no PAW file of Eu, Gd or Yb with 4f in the core, so VASP calculated these cells. The undoped ones are our DFT code's.", "check_against_measurements": "This method missed its check: for six elements, differences between mean shifts were 0.32 V off, where 0.25 was allowed and predicting no change gives 0.44. That supports a large change's direction, and not its size. The other quantities are unchecked. Measured with Gd alone, in other stacks: about −0.35 V from a cap of unknown dose, though +0.11 V without the gate's silicon overlayer (Caraveo-Frescas et al., Applied Physics Letters, 2012). No measured shift was compared for Zr.", "limits": "There is no silicon channel, gate metal or fixed charge, and the layer was put at the interface by hand. The potentials have no explicit long-range electrostatics. PET-MAD's energies favour large dipoles more than r²SCAN's do, so it probably exaggerates differences between layers. The slab's free faces can set its gap. The melt's height is fixed by an assumed volume for each oxide, which the added thickness mostly repeats.", "note": "This is one small glass. Its step scatters from glass to glass by 0.6 to 1.2 V, depending on the layer, so only the mean of many is a prediction. A state's shares are of its weight inside VASP's PAW spheres, and another division would give other shares.", "zero_of_the_shifts": "The blank only adds HfO₂ to HfO₂, which should shift nothing, yet its vacuum step lies 0.26 ± 0.05 V from that of the stack with no layer, for an unknown cause. So the zero of these shifts is unsure by about that much, and those from the blank were mostly more negative than the measured ones. This layer's mean shift is negative from the blank and positive from the stack with no layer, so the calculation doesn't show which way it moves a threshold.", "threshold_shift_of_all_cells_V": {"mean": -0.244, "standard_error": 0.07, "cells": 128, "mean_from_the_stack_with_no_layer": 0.021}, "r2SCAN": {"vacuum_step_hafnia_less_silica_eV": -1.143, "slab_gap_eV": 3.718, "highest_filled_state_shares": {"O": 0.95, "Si": 0.0, "Hf": 0.0, "Gd": 0.05, "Zr": 0.0}, "lowest_empty_state_shares": {"O": 0.15, "Si": 0.0, "Hf": 0.65, "Gd": 0.07, "Zr": 0.12}, "threshold_shift_V": 0.193, "largest_force_left_eV_per_angstrom": 0.114, "dopants": {"Gd": {"effective_coordination_number": 5.09, "oxygen_bond_angstrom": 2.297, "share_of_its_oxygens_on_Si": 0.44, "share_of_its_oxygens_on_Hf": 0.64}, "Zr": {"effective_coordination_number": 5.49, "oxygen_bond_angstrom": 2.108, "share_of_its_oxygens_on_Si": 0.17, "share_of_its_oxygens_on_Hf": 0.92}}, "Si_O_Si_bridges": 40, "oxygens_on_one_Si": 16, "O_O_bonds": 0}, "structure_from_the_learned_potentials": {"cell_angstrom": [10.5, 10.5, 29.0], "elements": "O O O O Si O O Si O O O Si O O Si O O Si O O O O O O O O O O Si O Si O Si O O Si O Si O O O O Si O Si O O Si O O Si Si Si O O Si O O O O O Si Si O Si Si O Si Si Si O O O O O O O O O O Hf Hf Hf Hf Hf O Hf O O Hf Hf O O O O O O O O Hf O O O Hf Hf O Hf O O Hf Hf O Hf O O Hf O O O O O O Hf O O Hf Hf Hf O O Hf Hf Hf O Hf O O O O O O O O O O O O Gd Gd O O O Zr O Gd Zr O Gd Gd O O Gd O O O", "tags": "010000101011000010001100101101100111011101101010101010001111111000110110212121212221211122121222221122121221111222212111122112112111222211111221111111111111111111111", "positions_angstrom": [[1.927, 1.31, 7.774], [7.155, 9.027, 12.039], [3.949, 4.829, 6.002], [0.362, 1.265, 5.653], [1.901, 1.433, 6.141], [4.692, 8.739, 5.518], [6.7, 6.44, 12.41], [2.369, 4.428, 6.132], [3.998, 9.734, 18.29], [0.579, 6.617, 7.576], [0.043, 8.057, 9.798], [5.731, 5.337, 11.682], [9.398, 4.539, 7.354], [5.057, 4.369, 8.203], [8.849, 8.543, 6.198], [2.846, 0.21, 5.626], [1.11, 9.268, 11.955], [0.757, 1.27, 8.89], [10.086, 7.746, 5.477], [2.122, 8.178, 5.997], [9.194, 4.97, 13.938], [0.999, 9.305, 17.296], [7.41, 8.107, 5.565], [7.438, 3.297, 8.579], [5.314, 2.55, 10.092], [5.612, 6.641, 6.812], [4.992, 7.925, 9.69], [2.52, 7.955, 10.236], [5.364, 5.053, 6.772], [0.291, 7.207, 14.729], [4.69, 1.287, 13.884], [6.166, 9.104, 7.636], [8.04, 3.655, 7.102], [1.545, 4.115, 11.778], [0.063, 4.909, 9.684], [9.036, 8.372, 9.388], [9.86, 1.13, 8.086], [9.43, 6.498, 14.165], [4.665, 1.085, 12.244], [0.71, 2.424, 9.965], [2.357, 2.89, 5.579], [8.689, 9.845, 10.084], [7.77, 7.525, 11.846], [6.804, 4.389, 6.291], [0.264, 3.731, 10.864], [1.598, 4.3, 7.588], [6.215, 1.535, 14.425], [5.981, 8.136, 6.329], [7.088, 1.065, 11.327], [1.528, 5.65, 5.378], [5.519, 1.133, 10.844], [9.491, 1.085, 6.498], [6.069, 3.739, 9.294], [8.904, 10.156, 6.047], [3.611, 9.394, 7.824], [0.962, 7.053, 6.059], [5.502, 4.111, 12.664], [1.19, 10.367, 9.617], [8.113, 7.337, 10.276], [4.27, 10.423, 14.695], [6.462, 4.918, 10.324], [8.098, 10.298, 11.536], [3.94, 7.605, 10.889], [8.875, 8.168, 7.772], [4.966, 9.235, 8.715], [0.256, 5.11, 8.092], [4.229, 6.012, 11.365], [9.674, 3.784, 17.699], [3.306, 9.262, 6.225], [1.235, 8.964, 10.404], [5.159, 10.486, 9.759], [8.444, 2.309, 6.278], [2.5, 6.621, 23.56], [3.102, 2.733, 19.573], [2.496, 1.372, 23.563], [6.035, 0.231, 19.868], [5.998, 9.061, 23.619], [0.739, 6.428, 17.405], [4.245, 1.411, 21.609], [0.231, 3.925, 18.951], [9.499, 5.25, 22.089], [4.248, 2.665, 23.193], [0.749, 7.913, 23.19], [9.962, 1.13, 16.508], [7.747, 7.914, 23.19], [0.566, 1.212, 18.383], [1.214, 2.4, 19.814], [9.458, 10.167, 19.918], [7.747, 1.414, 21.608], [0.748, 2.663, 23.191], [0.846, 9.718, 19.302], [2.499, 9.062, 23.622], [2.421, 5.064, 20.028], [0.75, 4.135, 21.802], [0.744, 1.413, 21.607], [2.498, 3.813, 23.62], [9.497, 6.618, 23.561], [7.745, 6.664, 21.606], [3.693, 6.314, 18.292], [0.864, 6.161, 19.448], [5.996, 6.62, 23.561], [9.498, 3.809, 23.614], [2.359, 0.345, 20.002], [2.5, 0.0, 22.094], [4.303, 8.335, 14.208], [5.998, 1.372, 23.563], [5.998, 5.25, 22.09], [8.974, 0.058, 12.877], [4.19, 8.409, 12.254], [7.667, 6.29, 19.133], [4.313, 1.099, 19.151], [7.748, 9.387, 21.803], [5.998, 0.0, 22.093], [9.499, 9.058, 23.614], [5.999, 3.812, 23.617], [9.99, 7.857, 16.659], [4.246, 6.662, 21.604], [2.343, 8.785, 14.772], [6.254, 8.329, 14.723], [3.607, 2.444, 14.285], [6.007, 5.249, 19.776], [4.248, 4.135, 21.803], [4.248, 7.912, 23.191], [6.535, 8.115, 19.348], [8.645, 1.779, 15.163], [7.748, 2.665, 23.191], [4.825, 7.862, 18.248], [7.638, 9.798, 19.041], [4.248, 9.385, 21.804], [8.748, 2.433, 17.773], [2.284, 2.837, 15.935], [4.187, 4.423, 19.008], [9.5, 10.5, 22.091], [0.752, 9.386, 21.804], [2.498, 5.25, 22.09], [7.748, 4.136, 21.802], [1.588, 7.969, 19.539], [5.379, 2.718, 18.397], [7.462, 0.104, 17.219], [6.271, 6.59, 17.32], [9.056, 7.439, 12.853], [9.498, 1.368, 23.563], [0.747, 6.661, 21.606], [9.447, 5.838, 20.019], [8.608, 5.005, 17.693], [3.218, 4.131, 17.18], [1.244, 0.92, 15.467], [0.486, 9.5, 13.853], [2.659, 6.138, 16.21], [4.024, 8.164, 16.41], [3.355, 1.374, 17.09], [8.454, 6.972, 15.446], [2.855, 10.001, 16.441], [9.521, 9.672, 15.65], [7.529, 10.141, 14.764], [6.438, 6.206, 15.41], [9.422, 3.37, 11.699], [8.114, 3.222, 13.406], [3.207, 4.357, 13.008], [4.414, 6.281, 14.598], [2.113, 4.526, 14.846], [6.827, 2.504, 16.669], [8.822, 8.028, 18.256], [0.231, 3.217, 16.508], [6.787, 4.264, 15.351]]}, "structure_after_r2SCAN": {"cell_angstrom": [10.5, 10.5, 29.0], "elements": "O O O O Si O O Si O O O Si O O Si O O Si O O O O O O O O O O Si O Si O Si O O Si O Si O O O O Si O Si O O Si O O Si Si Si O O Si O O O O O Si Si O Si Si O Si Si Si O O O O O O O O O O Hf Hf Hf Hf Hf O Hf O O Hf Hf O O O O O O O O Hf O O O Hf Hf O Hf O O Hf Hf O Hf O O Hf O O O O O O Hf O O Hf Hf Hf O O Hf Hf Hf O Hf O O O O O O O O O O O O Gd Gd O O O Zr O Gd Zr O Gd Gd O O Gd O O O", "tags": "010000101011000010001100101101100111011101101010101010001111111000110110212121212221211122121222221122121221111222212111122112112111222211111221111111111111111111111", "positions_angstrom": [[1.927, 1.31, 7.774], [7.0, 9.145, 11.937], [3.949, 4.829, 6.002], [0.362, 1.265, 5.653], [1.901, 1.433, 6.141], [4.692, 8.739, 5.518], [6.556, 6.548, 12.34], [2.369, 4.428, 6.132], [3.73, 9.857, 18.154], [0.579, 6.617, 7.576], [-0.07, 8.062, 9.858], [5.672, 5.381, 11.609], [9.398, 4.539, 7.354], [5.057, 4.369, 8.203], [8.849, 8.543, 6.198], [2.846, 0.21, 5.626], [1.162, 9.248, 11.908], [0.757, 1.27, 8.89], [10.086, 7.746, 5.477], [2.122, 8.178, 5.997], [8.992, 5.118, 13.798], [0.778, 9.433, 17.129], [7.41, 8.107, 5.565], [7.438, 3.297, 8.579], [5.239, 2.59, 10.033], [5.612, 6.641, 6.812], [4.967, 7.913, 9.655], [2.437, 7.888, 10.096], [5.364, 5.053, 6.772], [0.094, 7.338, 14.653], [4.475, 1.387, 13.782], [6.166, 9.104, 7.636], [8.04, 3.655, 7.102], [1.443, 4.147, 11.751], [0.026, 4.918, 9.668], [8.955, 8.41, 9.37], [9.86, 1.13, 8.086], [9.245, 6.64, 14.051], [4.502, 1.161, 12.15], [0.688, 2.415, 9.973], [2.357, 2.89, 5.579], [8.588, 9.906, 10.002], [7.607, 7.64, 11.762], [6.804, 4.389, 6.291], [0.187, 3.735, 10.83], [1.598, 4.3, 7.588], [5.982, 1.65, 14.345], [5.981, 8.136, 6.329], [6.977, 1.161, 11.284], [1.528, 5.65, 5.378], [5.409, 1.184, 10.794], [9.491, 1.085, 6.498], [6.069, 3.748, 9.28], [8.904, 10.156, 6.047], [3.611, 9.394, 7.824], [0.962, 7.053, 6.059], [5.484, 4.156, 12.602], [1.15, 10.338, 9.574], [7.958, 7.409, 10.203], [4.032, 10.52, 14.555], [6.47, 4.933, 10.302], [7.986, 10.39, 11.436], [3.852, 7.586, 10.786], [8.875, 8.168, 7.772], [4.966, 9.235, 8.715], [0.256, 5.11, 8.092], [4.165, 6.003, 11.245], [9.404, 3.944, 17.494], [3.306, 9.262, 6.225], [1.193, 8.932, 10.358], [5.115, 10.496, 9.74], [8.444, 2.309, 6.278], [2.208, 6.793, 23.329], [2.793, 2.882, 19.383], [2.204, 1.544, 23.332], [5.748, 0.388, 19.674], [5.706, 9.233, 23.388], [0.436, 6.561, 17.25], [3.953, 1.583, 21.378], [-0.053, 4.082, 18.757], [9.207, 5.422, 21.858], [3.956, 2.836, 22.962], [0.457, 8.085, 22.959], [9.747, 1.295, 16.323], [7.455, 8.086, 22.959], [0.318, 1.355, 18.178], [0.918, 2.567, 19.603], [9.18, 10.354, 19.708], [7.455, 1.586, 21.377], [0.456, 2.835, 22.96], [0.567, 9.874, 19.122], [2.207, 9.234, 23.391], [2.126, 5.227, 19.816], [0.458, 4.307, 21.571], [0.452, 1.584, 21.376], [2.207, 3.984, 23.389], [9.205, 6.79, 23.33], [7.454, 6.835, 21.375], [3.44, 6.451, 18.105], [0.56, 6.306, 19.261], [5.704, 6.792, 23.329], [9.206, 3.981, 23.383], [2.079, 0.493, 19.797], [2.209, 0.172, 21.863], [4.076, 8.439, 14.079], [5.706, 1.543, 23.332], [5.706, 5.422, 21.858], [8.881, 0.138, 12.751], [4.04, 8.427, 12.13], [7.383, 6.448, 18.945], [4.02, 1.257, 18.975], [7.456, 9.558, 21.572], [5.706, 0.172, 21.862], [9.207, 9.23, 23.383], [5.707, 3.984, 23.386], [9.744, 8.027, 16.529], [3.954, 6.833, 21.372], [2.148, 8.84, 14.69], [6.008, 8.433, 14.565], [3.402, 2.547, 14.177], [5.718, 5.433, 19.586], [3.956, 4.306, 21.572], [3.956, 8.084, 22.96], [6.273, 8.271, 19.177], [8.426, 1.912, 14.995], [7.457, 2.836, 22.96], [4.571, 7.993, 18.102], [7.354, 9.948, 18.88], [3.956, 9.556, 21.573], [8.511, 2.569, 17.58], [2.043, 2.969, 15.786], [3.888, 4.569, 18.842], [9.208, 10.672, 21.86], [0.46, 9.558, 21.573], [2.207, 5.421, 21.859], [7.456, 4.308, 21.57], [1.271, 8.116, 19.331], [5.087, 2.887, 18.282], [7.131, 0.215, 17.06], [6.036, 6.756, 17.165], [8.914, 7.59, 12.737], [9.207, 1.54, 23.332], [0.455, 6.833, 21.375], [9.15, 5.974, 19.814], [8.325, 5.151, 17.491], [2.938, 4.262, 17.032], [1.023, 1.069, 15.296], [0.325, 9.677, 13.724], [2.366, 6.308, 16.039], [3.862, 8.31, 16.264], [3.14, 1.508, 16.93], [8.232, 7.149, 15.287], [2.65, 10.112, 16.315], [9.293, 9.841, 15.551], [7.293, 10.244, 14.648], [6.228, 6.353, 15.258], [9.324, 3.38, 11.615], [7.895, 3.332, 13.264], [3.119, 4.484, 12.946], [4.185, 6.394, 14.429], [1.884, 4.635, 14.7], [6.536, 2.638, 16.535], [8.573, 8.195, 18.104], [-0.009, 3.376, 16.325], [6.547, 4.415, 15.232]]}, "run_times": ["melt and quench of 2 cells with the learned potential PET-MAD, 64 runs (165 atoms): 2,067 to 12,737 s each on 4 vCPUs (AMD EPYC, Intel Xeon).", "r²SCAN relaxation in VASP, 128 runs (165 atoms): 1,001 to 4,158 s each on 16 vCPUs (AMD EPYC, Intel Xeon).", "HSE06 single point in VASP, 4 runs (165 atoms): 1,374 to 1,859 s each on 16 vCPUs (AMD EPYC, Intel Xeon)."]}